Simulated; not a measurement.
{"formula": "LiAgBr2", "space_group": "P-4m2", "property": "orbital make-up of the electronic states", "method": {"name": "r²SCAN+rVV10, with Löwdin's projections of the states", "program": "our DFT code", "known_error": "In our tests on 61 crystals, our DFT code and VASP agreed within 0.05 eV on a centre and 1 point on a share nine times in ten, but another choice of orbitals often changes a share by 10 to 60% of itself, and typically moves a centre by 0.1 eV, or by 0.3 for an early metal's d and 0.7 for a metal's p."}, "notes": ["Our DFT code projects the states on free atoms' orbitals, made orthogonal by Löwdin's method, and our own script averages over energy, so counts and shares are approximate.", "A shell's centre is the mean energy of the middle 80% of its filled states, over all its element's atoms, and its marks are the means around their 10% and 90% points. Its count includes its share of the bonds, so a formally empty shell has one too.", "Energies are from the valence-band top, and states are counted down to −12 eV, or −17 for Br 4p. A shell may have gaps between its marks, so its centre is a mean and needn't be a level. Weight in a distant band can pull a mark far out, and the centre too.", "The shares of the highest filled and the lowest empty state are means over any states that are degenerate with them. Those within 0.3 eV can differ, since a flatter band nearby can outweigh that state.", "These states are calculated without spin–orbit coupling, which would split Br 4p.", "The remaining notes are on the crystal's structure and ground state.", "r²SCAN+rVV10 puts Cu's and Ag's filled d levels too high, so such a compound's gap is typically 1 to 2 eV too narrow, and can close."], "caution": "Some of these results are doubtful; see the notes after them.", "structure": {"cell": {"a": 4.237, "c": 5.995}, "sites": [["Li", "1a", 0, 0, 0], ["Ag", "1c", 0.5, 0.5, 0.5], ["Br", "2g", 0, 0.5, 0.2254]], "relaxed_in": "r²SCAN+rVV10", "starting_structure": "a calculated one from the Open Quantum Materials Database"}, "values": {"filled_shells": {"Ag 4d": {"electrons_per_atom": 9.9, "centre_eV": -2.0, "lower_mark_eV": -3.4, "upper_mark_eV": -0.6}, "Br 4p": {"electrons_per_atom": 5.6, "centre_eV": -2.39, "lower_mark_eV": -3.6, "upper_mark_eV": -0.5}}, "shares_within_0.3_eV_of_the_valence_band_top_percent": {"Br 4p": 56, "Ag 4d": 43, "the rest": 1}, "shares_within_0.3_eV_of_the_conduction_band_bottom_percent": {"Br 4p": 7, "the rest": 93}, "shares_of_the_highest_filled_state_percent": {"Br 4p": 60, "Ag 4d": 40}, "shares_of_the_lowest_empty_state_percent": {"Br 4p": 4, "the rest": 96}}, "ground_state": {"method": "r²SCAN+rVV10", "program": "our DFT code", "energy_above_hull_meV_per_atom": 48, "magnetic_order": "none"}, "notes_on_the_results": {"notes": ["The rest of the states lies in shells that aren't named, such as most elements' outer s, or in no orbital, as between the atoms. At the conduction-band bottom it is so large that the named shells are a poor description. Most metals' empty p shells aren't projected on, so their neighbours' counts and shares take in part of that weight."]}, "run_times": {"this_property": ["Our DFT code, r²SCAN+rVV10 single point with density of states (4 atoms, 180 k-points, 1,690-point k-mesh for the density of states): 26 s on 4 vCPUs (Intel Xeon)."]}}